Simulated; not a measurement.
{"formula": "MgCO3", "space_group": "R-3c", "property": "point defect", "of": {"defect": "Mg vacancy"}, "method": {"name": "r²SCAN supercell at one k-point, searched from several starting structures in PBEsol, corrected for its size, and set against HSE06's band edges", "program": "VASP 6.6.1, with our DFT code for the band edges and the permittivity, and pydefect 0.10.1 for the correction", "known_error": "This sort of defect wasn't checked systematically, but donors' levels deeper than 0.1 eV were 0.4 eV from measured ones on average, and anion vacancies' 0.6 eV, and localised holes were up to 0.8 eV too deep; formation energies were 0.5 eV off for Schottky and Frenkel pairs, nearly all in halides, and a like calculation of neutral oxygen vacancies was 0.8 eV off."}, "notes": ["Charges from +2 to −2 were calculated, in a supercell of 110 atoms whose images lie 10.3 Å apart. There, at one mean-value k-point, away from Γ, VASP relaxed 30 defect structures with PBEsol, and then, with r²SCAN, the best at each charge that the defect held. A relaxation stops, often at its first step in the second functional, once it is predicted to gain under 4 meV more in the first or 8 meV in the second, and that gain is counted. One that runs out of steps may have up to 50 meV left. The size correction (after Kumagai and Oba) uses a static permittivity of 5.5 to 7.1 by axis.", "At a charge of 0 or above, the vacancy's holes can bond the anions around it in many ways. So further starting structures brought those anions together, or moved one towards the empty site. The most promising new structures, if any, were also relaxed in r²SCAN, and count where it finds them clearly lower. A still lower one isn't ruled out.", "The remaining notes are on the crystal's structure and ground state.", "The gap in r²SCAN is typically 20 to 30% too narrow, by our tests."], "caution": "Some of these results are doubtful; see the notes after them.", "values": {"host_band_gap_eV": 7.16, "stable_charges": [0, -1, -2], "further_charges_may_be_stable": true, "transition_levels": [{"charges": "0/-1", "above_valence_band_eV": null, "below_conduction_band_eV": null}, {"charges": "-1/-2", "above_valence_band_eV": 2.75, "below_conduction_band_eV": 4.41, "kind": "hole localised at the defect"}], "formation_energy_with_fermi_level_at_valence_band_top_eV": {"0": null, "-1": 5.39, "-2": 8.14}, "formation_energy_with_fermi_level_in_mid_gap_eV": 0.98, "growth_for_these_energies": {"favours_the_defect": "most", "chemical_potentials_from_elements_at_0_K_eV": {"Mg": -5.86}, "in_equilibrium_with": ["O₂ gas at 1000 K and 1 bar", "solid CO₂ from the Materials Project"]}, "opposite_growth": {"chemical_potentials_from_elements_at_0_K_eV": {"Mg": -3.39}, "in_equilibrium_with": ["elemental C", "solid MgO from the Materials Project"], "adds_to_formation_energy_eV": 2.47}, "unpaired_electrons": {"0": 2, "-1": 1, "-2": 0}, "capture_of_a_carrier": {"charge_before": -1, "captures": "electron", "zero_phonon_line_eV": 4.41, "relaxation_energy_eV": 1.35, "mean_phonon_energy_meV": 113, "huang_rhys_factor": 12.0, "classical_barrier_to_nonradiative_capture_eV": 1.72, "emission_peak_if_radiative_eV": 3.06, "emission_width_at_300_K_eV": 0.93}}, "structure": {"cell": {"a": 4.636, "c": 14.949}, "sites": [["Mg", "6b", 0, 0, 0], ["C", "6a", 0, 0, 0.25], ["O", "18e", 0.277, 0, 0.25]], "relaxed_in": "r²SCAN", "starting_structure": "a measured one from the Crystallography Open Database"}, "ground_state": {"method": "r²SCAN", "program": "our DFT code", "energy_above_hull_meV_per_atom": 0, "magnetic_order": "none"}, "notes_on_the_results": {"notes": ["Aligned by the mean electrostatic potential, HSE06's valence-band top lies 0.94 eV below r²SCAN's, and its conduction-band bottom 0.44 eV above r²SCAN's, whose gap is 5.78 eV with the supercell's settings. Unless it is said below, a deep level stays put while those edges move, so its depth changes by that edge's shift.", "At the level (−1/−2) the hole is localised on a single O (one with 1 C and 1 Mg neighbours). Its energy is taken from the orbital that it empties, in the distorted cell with that orbital filled, since r²SCAN would spread it out, and moves with the valence-band top from r²SCAN to HSE06.", "At a charge of −2, its 6 nearest O (at first 2.10 Å away) move about 0.15 Å outwards. At a charge of 0, with two unpaired electrons, its 6 nearest O (at first 2.10 Å away) move about 0.15 Å outwards. At a charge of +1, with three unpaired electrons, its 6 nearest O (at first 2.10 Å away) move about 0.15 Å outwards. At a charge of −1 the defect has the localised hole. 66% of its orbital is on one O, with 24% on another O nearby. The first O's bond to C, of 1.25 Å, lengthens by 0.04 Å, and its bond to Mg, of 1.98 Å, lengthens by 0.16 Å.", "At a charge of −1 the defect can capture an electron from the conduction-band bottom, which frees 4.41 eV. The atoms then move, by 1.7 amu^½ Å in mass-weighted distance, and give 1.35 eV to phonons, so the emission peaks at 3.06 eV. Of that relaxation, 0.40 eV is the correction for the cell's size, mostly for the ions' polarisation beyond it. The motion and its forces are only those within the cell. By the forces that set off that motion, the phonons' mean energy is 113 meV, and so the Huang–Rhys factor is 12. That makes the band 0.92 eV wide at half its height in the cold, and 0.93 eV at 300 K. The two states' parabolas cross 1.7 eV up, which is the classical barrier to capture without light. Any error in HSE06's gap passes into these energies. Stiff modes rule the phonons' mean energy, so the Huang–Rhys factor is a lower bound. The electron is taken from its band's edge, though by this method it first traps itself in this crystal, by 1.32 eV, which would lower the zero-phonon line by as much. In our tests in GaN, this method's emission peaks were 0.15 to 0.9 eV too low.", "These further numbers aren't settled. A state at a charge of +2 isn't counted, since this method can't put a further, loosely held hole on the same footing as the trapped first one. If it is counted, then by r²SCAN's own states, at +2, +1, 0, −1 and −2, without the trapped one, (+2/+1) lies 0.41 eV above the valence-band top.", "At a charge of 0 the second hole comes out 1.77 eV less deep than the first, but from plain r²SCAN, which tends to spread such carriers. So that charge may well lie lower, and its energy and levels aren't settled. By this method a hole also traps itself in the perfect crystal, by 0.87 eV, so no more than the rest of its depth binds it to the defect. Whether a charge more positive than 0 is stable isn't known, since that turns on an energy that this method can't give.", "These numbers aren't settled, and are only for information. With the Fermi level at the valence-band top, the formation energy came out at 3.44 eV at a charge of +1 and 4.41 eV at 0. Counted from the valence-band top, the runs put the level (+1/0) at 0.97 eV and the level (0/−1) at 0.98 eV.", "O₂ is taken as no richer than at 1000 K and 1 bar, and all else is at 0 K. With the Fermi level less than 3.09 eV below the conduction-band bottom its energy is below zero, so it would form until it had pushed the Fermi level back.", "Each charge's spin was chosen at a k-point that splits degenerate levels, and in PBEsol unless another came close there, so a higher one may be the true one. HSE06 often makes so wide a gap too narrow, by a few tenths of an eV or, in the widest, by over 2 eV, so levels may lie further from one edge or both than is given, and one just inside the true gap may be missed. The edges' error also passes into the formation energies of charged states, and of those with a shallow or localised carrier.", "The remaining notes are on the crystal's structure and ground state.", "Learned potentials relaxed some other structures of this formula and put them higher, and DFT didn't calculate them, so one may still be lower."]}, "run_times": {"this_property": ["Our DFT code, r²SCAN single point (10 atoms, 100 k-points): 6 s on 4 vCPUs (AMD EPYC).", "Our DFT code, HSE06 single point with band energies (10 atoms, 4×4×4 k-mesh, bands at 4 k-points): 15 s on 16 vCPUs (AMD EPYC).", "Our DFT code, r²SCAN single point with band energies (10 atoms, 200 k-points, bands at 4 k-points): 4 s on 4 vCPUs (AMD EPYC).", "Our DFT code, r²SCAN DFPT Γ-point phonons, permittivity and Born charges with their ground state (10 atoms, 100 k-points, further k-points of its own for the field's response): 9 s on 16 vCPUs (AMD EPYC).", "pydefect, finite-size charge corrections, 36 runs: 2 to 6 s each on 4 vCPUs, summing to 1.7 min.", "Its runs, timed or not, include those on the perfect crystal, and any on an element, but not those behind its hull of competing phases."]}}